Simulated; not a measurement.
{"formula": "Fe2VS4", "space_group": "P-1", "property": "magnetic ground state among collinear orders", "method": {"name": "r²SCAN", "program": "dft", "known_error": "On metals of V to Ni other than oxides and halides in our tests, it told rightly whether a magnet has a net moment or is an antiferromagnet in 82 of 96, made strong magnets' net moments 14% too large on average, and gave moments to 13 of 22 that have no magnetic order. Its competing phases and elements may have used any of our builds. Put on one zero, their energies agreed within 0.13 meV per atom in nine of ten, but about one magnetic run in fifty ended in another state."}, "notes": ["The moments are spins alone, and a site's is that within a sphere whose radius is about 0.4 of its atom's shortest bond.", "A label such as S1 counts that element's sites, in the structure's order.", "Plain r²SCAN's moments in the antiferromagnetic metals that we tested were about right where the measured ones are large, but 1 to 2 μB too high where those are about 2 μB or less. Plain r²SCAN also gives moments, small or large, to many metals that have no magnetic order.", "Without a U, r²SCAN can turn an insulating sulfide or selenide with moments into a metal, as r²SCAN did GaV₄S₈ in our tests, though most such metals had no gap in HSE06 either."], "caution": "Some of these results are doubtful; see the notes after them.", "values": {"magnetic_order": "antiferromagnetic", "kind_of_order_is_decided_in_this_method": true, "net_moment_μB_per_formula_unit": 0.0, "site_moments_μB": {"Fe": [3.42, -3.42], "V": [1.72, -1.72], "S1": [0.08, -0.08], "S2": [0.05, -0.05]}, "list_of_orders": [{"order": "Fe opposed to V (spins opposed in all of the Fe–V pairs at 2.97 Å, none of the Fe–Fe pairs at 3.24 Å, none at 3.78 Å, all of the Fe–V pairs at 4.32 Å and all at 4.53 Å)", "energy_meV_per_magnetic_atom": -144}, {"order": "spins opposed in all of the Fe–V pairs at 2.97 Å, all of the Fe–Fe pairs at 3.24 Å, none at 3.78 Å, none of the Fe–V pairs at 4.32 Å and all at 4.53 Å", "energy_meV_per_magnetic_atom": -134}, {"order": "the ground state's order (spins opposed in all of the Fe–V pairs at 2.97 Å, half of the Fe–Fe pairs at 3.24 Å, half at 3.78 Å, half of the Fe–V pairs at 4.32 Å and none at 4.53 Å)", "energy_meV_per_magnetic_atom": -127}, {"order": "parallel spins", "energy_meV_per_magnetic_atom": 0}]}, "structure": {"cell": {"a": 3.495, "b": 6.028, "c": 6.415, "alpha": 63.61, "beta": 74.92, "gamma": 88.85}, "sites": [["Fe", "2i", 0.3022, 0.3008, 0.4657], ["V", "1a", 0, 0, 0], ["S", "2i", 0.1024, 0.4453, 0.7661], ["S", "2i", 0.3722, 0.0286, 0.2647]], "relaxed_in": "r²SCAN", "starting_structure": "a guess, made by putting other elements into a known structure and scaling its cell"}, "ground_state": {"method": "r²SCAN", "program": "dft", "energy_above_hull_meV_per_atom": 71}, "notes_on_the_results": {"notes": ["By their coarse meshes of k-points, the list's energies can be several meV off.", "The crystal's relaxation began in space group C2/m with 7 atoms in the primitive cell, and didn't keep that symmetry.", "Another structure of this formula, one from the Materials Project in space group Cm, lies 24 meV per atom below the crystal.", "Spins are opposed in all of the Fe–V pairs at 2.97 Å and in none of the Fe–Fe pairs at 3.04 Å.", "This is the lowest state found from 27 collinear starts. The list's distances and energies, per Fe or V atom, are from rougher runs with fewer k-points, on one structure from earlier in the search, far from the final one. With the two compared states relaxed and with the full k-points, this state lies 119 meV per Fe or V atom below parallel spins. The order that is lowest in the list ends 10.9 meV per Fe or V atom above this one. The list leaves out further states, from −99 up."]}}